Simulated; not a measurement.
{"formula": "HoRh3C", "space_group": "Pm-3m", "property": "Bader charges", "method": {"name": "r²SCAN, with Bader's analysis of the density", "program": "our DFT code", "known_error": "In our tests on ten compounds of lanthanides with 4f in the core, our DFT code's charge on the lanthanide was 0.03 to 0.08 e higher than VASP's, and no other element's differed by more."}, "notes": ["A Bader charge is not an oxidation state: in a salt it's usually smaller, and in an alloy it also counts how the atoms share the space.", "Our own script averages the atoms' charges, and gives any maximum of the density on a bond between two like atoms of a non-metal or metalloid to those atoms.", "Electrons between the atoms, as in an electride, count as an atom's unless the density has a maximum there.", "The remaining notes are on the crystal's structure and ground state.", "Ho is calculated as trivalent, with its 4f electrons held in the core, so their moment and levels are left out. Its PAW file is pslibrary's, regenerated with an added f projector that was set by agreement with VASP."], "values": {"mean_charges_e": {"Ho": 1.64, "Rh": -0.29, "C": -0.78}, "mean_basin_volumes_Å3": {"Ho": 13.9, "Rh": 16.4, "C": 7.6}}, "structure": {"cell": {"a": 4.136}, "sites": [["Ho", "1a", 0, 0, 0], ["Rh", "3c", 0, 0.5, 0.5], ["C", "1b", 0.5, 0.5, 0.5]], "relaxed_in": "r²SCAN", "starting_structure": "a calculated one from the Materials Project"}, "ground_state": {"method": "r²SCAN", "program": "our DFT code", "energy_above_hull_meV_per_atom": 20, "magnetic_order_without_4f_moments": "none"}, "run_times": {"this_property": ["Our DFT code, r²SCAN single point with Bader charges (5 atoms, 1,372 k-points): 10 s on 4 vCPUs (AMD EPYC)."]}}